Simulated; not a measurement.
{"property": "capture of carriers at a defect's level", "host": "crystalline InGaZnO₄, with Ga and Zn ordered in rows", "formula": "InGaZnO4", "space_group": "P2/m", "defect": "N on a site of O next to Zn on a site of Ga", "symbol": "N_O–Zn_Ga", "level": "(+1/0)", "lies_on": "site 1 of O's 4 kinds (2 Ga and 2 Zn at a mean 1.99 Å in the crystal)", "method": "Every value is calculated by DFT, and not measured, in our plane-wave PAW DFT code. Each is under its method's name: the screened hybrid HSE06; DD-r²SCAN, which is r²SCAN with a share of 1/ε∞ = 0.247 of unscreened exact exchange; the middle-range hybrid HISS; or plain r²SCAN, whose gap is too narrow. The cell has 168 sites, on r²SCAN's lattice, with one mean-value k-point and smooth cutoffs centred on 510 eV (HSE06 and HISS) and 540 eV (DD-r²SCAN and r²SCAN). Each charge's start came from a search of many sites, shapes and spins in r²SCAN and HSE06, on an earlier build. HSE06 relaxed those starts. To find two states that a downhill path joins, one charge's structure is then given the other charge and relaxed. Each method relaxed both states at those spins, and followed each along the line through the minima, with closed shells kept unpolarised. Lower electronic states were searched for at both minima's structures, and not at the other points. The points take a looser SCF tolerance than the default, which moved a test's energy by under 0.2 meV. Where the carrier leaves its orbital on the defect, the difference of the two curves is extended as a straight line. Levels have Kumagai and Oba's correction (Phys. Rev. B 89, 195205), and count from that method's own band edges. The ions beyond the cell are added, as a second vibration that a point charge displaces, to the relaxation energies, Huang–Rhys factors, light, barriers and cross-sections. Cross-sections follow Alkauskas, Yan and Van de Walle (Phys. Rev. B 90, 075202), on each method's anharmonic curves. All take HSE06's electron–phonon coupling with the bands within 26 meV of the edge, uncorrected for the cell's charge, and a point charge's Sommerfeld factor at HSE06's harmonic mean mass. That analysis is by our own code. There is no spin–orbit coupling, dispersion term, vibrational entropy or narrowing of the gap by vibrations.", "lab_check": {"result": "This kind missed most of the marks that were set before it was compared with measurements. Only its levels passed. The figures are HSE06's, mostly for Si, Ge and GaN, and no gate oxide or silicon nitride was checked.", "levels": "Passed in HSE06 and DD-r²SCAN, and missed in the other two. 55 of 57 were found, and missed by 0.13 eV on average (10% of the gap), and by up to 0.67. DD-r²SCAN's missed by 0.13, HISS's by 0.18 and r²SCAN's by 0.28. Differences within a host missed by 0.14 eV, which is 90% of their mean size, though those over 0.2 eV had the right sign in 93% of pairs. The only three in oxides (Ga₂O₃ and ZnO) were all about 0.4 eV too shallow (34 to 71% of their depth). HSE06's gaps of GaN and AlN are 8% too narrow, and the other hybrids' 5 to 16% too wide. Oxides' gaps may be further off.", "relaxation_energies": "Missed. 20 were too large by 0.17 eV on average (53% of the measured mean), as an offset and not a factor, and the other hybrids' were larger still. In GaN about 0.07 eV of that comes from how the measured ones are defined. Changes within a host were good to 28%, and those over 0.1 eV had the right sign in 96% of pairs. Ten phonon energies were 37% too low, largely as they leave out the ions beyond the cell.", "light": "Missed. All 16 energies were too low, by 0.45 eV on average (17%; DD-r²SCAN's missed by 12% and HISS's by 11%) and by up to 1.3 in ZnO, though changes over 0.2 eV within a host all had the right sign. Ten widths in GaN were within 11% on average, but their order was unreliable.", "cross_sections": "Missed badly. 30 of 44 got a value. The 16 that release under three times their relaxation energy were off by a median factor of 10, and by up to 10⁵. The other 14 were off by a median factor of about 6,000, and by up to 10¹⁰ or more, nearly all too low, as were all 7 at attractive centres.", "barriers": "Missed. The cross-sections' own had a value for only 11, which missed by 0.02 eV on average, or as much as their size. Of the 16 classical barriers on the curves, 8 were under 0.1 eV, and the rest were 0.12 to 2.3 eV. So a high barrier or a small cross-section here doesn't show that the real capture is slow."}, "known_error": "A random sample, of 69 levels of 25 defects, was repeated in HSE06 in a cell about twice as large, at one k-point. In gaps over 2 eV the levels moved by 0.3% of the gap on average, the relaxation energies by 1.5% of their mean and the barriers by 5% of theirs. In narrower gaps those were 1.3%, 7% and 27%, the last mostly in a few cases. Cross-sections typically moved under twofold, but at worst by over 10⁵ (in Ge). By the later, fuller set of those repeats, about one in nine distances between the minima, and one in seven Huang–Rhys factors, moved by 10% or more. Searching 26 crossings in all coordinates changed their barriers by about 20% of their mean, and lowered 5 by over 0.1 eV. In a small cell, VASP's HSE06 repeated 172 sums of the two relaxation energies to 0.3% of their mean in the wider gaps, and to 0.5% in the narrower. In one more it ended in another electronic state, and was 55% higher. A barrier that rests on an extended curve is rough. Searching 61 defects again, with three times the random moves, found a lower state at 7 of their 183 stable charges (4%).", "definitions": "Q is the mass-weighted distance along the straight line from the higher charge's minimum (x = 0) to the lower's (x = 1). A charge's relaxation energy is its energy at the other's structure above its own minimum. Its phonon energy is from the cell's curvature along Q about that minimum, and its Huang–Rhys factor counts the phonons in its relaxation. A barrier on the curves is the least classical energy at which the two states meet, with the carrier at its band's edge. Tunnelling or a crossing off the line can make a real activation energy far lower, and a repulsive centre's field adds to it. Marcus's is (released − λ)²/4λ, for the mean relaxation energy λ, where the two are within twofold. A capture is inverted if it releases more than the final charge's relaxation energy. Light's energies are vertical ones, between the level and that band's edge. They're given where they lie in the gap and both charges keep the carrier on the defect, and don't show that it glows. A width is at half height, for a Gaussian. It takes one vibration along the line for all those in the cell, and so is narrower than they would give wherever soft and stiff ones both take part. A cross-section is for direct capture by many phonons alone, into one final structure, and is the coefficient over √(3kT/m), with the density-of-states mass. It leaves out capture through excited or hydrogen-like states, other vibrations, Auger capture and light, so a real one can be far larger. The carrier is taken to be in its band, though many oxides trap holes by themselves. A host's atom between the sites, with an empty site beside it, has sometimes just swung aside by about 1 Å, with its bonds whole. A small v is a vacancy.", "notes_with_values_in_HSE06_unless_they_name_another_method": ["Some of these results are doubtful; see the notes after them."], "band_gap_eV": {"HSE06": 3.02, "DD-r²SCAN": 4.08, "HISS": 4.04, "r²SCAN": 1.79}, "level_above_valence_band_eV": {"HSE06": 0.01, "DD-r²SCAN": 0.47, "HISS": 0.3}, "distance_between_the_minima_u½Å": {"HSE06": 1.71, "DD-r²SCAN": 2.47, "HISS": 3.11}, "longest_move_of_an_atom_Å": {"HSE06": 0.09, "DD-r²SCAN": 0.13, "HISS": 0.19}, "part_of_each_relaxation_energy_from_ions_beyond_the_cell_eV": 0.26, "states": [{"charge": 1, "net_spin_μB": 1, "structure_in_HSE06": "One N lies on a 4-fold site of O, with 1 Ga at 1.95 Å and 2 Zn at 2.04 Å. One Zn lies on a 5-fold site of Ga, with 4 O at 1.96 to 1.99 Å. Those two atoms are 2.59 Å apart.", "relaxation_is_a_rough_one_from_an_extended_curve_in": "HSE06, DD-r²SCAN and HISS", "relaxation_energy_eV": {"HSE06": 0.5, "DD-r²SCAN": 0.8, "HISS": 1.0}, "phonon_energy_meV": {"HSE06": 28, "DD-r²SCAN": 25, "HISS": 23}, "Huang_Rhys_factor": {"HSE06": 12.0, "DD-r²SCAN": 25.0, "HISS": 35.0}}, {"charge": 0, "net_spin_μB": 2, "structure_in_HSE06": "One N lies on a 4-fold site of O, with 1 Ga at 1.96 Å and 2 Zn at 2.04 to 2.05 Å. One Zn lies on a 5-fold site of Ga, with 4 O at 1.94 to 2.00 Å. Those two atoms are 2.57 Å apart.", "relaxation_energy_eV": {"HSE06": 0.64, "DD-r²SCAN": 0.91, "HISS": 1.15}, "phonon_energy_meV": {"HSE06": 33, "DD-r²SCAN": 31, "HISS": 29}, "Huang_Rhys_factor": {"HSE06": 15.0, "DD-r²SCAN": 25.0, "HISS": 34.0}}], "electron_capture": {"reaction": "N_O–Zn_Ga(+1) + e⁻ → N_O–Zn_Ga(0)", "centre": "attractive", "energy_released_eV": {"HSE06": 3.01, "DD-r²SCAN": 3.62, "HISS": 3.74}, "barrier_rests_on_an_extended_curve_in": "HSE06, DD-r²SCAN and HISS", "Marcus's_barrier_eV": {"HSE06": "over 2.5", "DD-r²SCAN": 2.22, "HISS": 1.65}, "emitted_light_eV": {"HSE06": 2.36, "DD-r²SCAN": 2.71, "HISS": 2.59}, "its_width_at_0_K_eV": {"HSE06": 0.43, "DD-r²SCAN": 0.47, "HISS": 0.5}, "doubts_on_the_cross_section": "In HSE06 the capture releases over three times its relaxation energy, where one vibration gives far too little, and other routes usually take over. The coupling along the line is very weak, as it is where symmetry forbids it, so other vibrations, or a band just past the edge, may carry the capture. An attractive centre often captures much faster through its hydrogen-like states.", "direct_multiphonon_cross_section_at_300_K_cm²": {"HSE06": "under 1e-24", "DD-r²SCAN": "under 1e-24", "HISS": "under 1e-24"}, "in_HSE06": {"coupling_eV_per_u½Å": 0.001, "coupling_taken_at": "N_O–Zn_Ga(+1)", "Sommerfeld_factor_at_300_K": 6.9}}, "hole_capture": {"reaction": "N_O–Zn_Ga(0) + h⁺ → N_O–Zn_Ga(+1)", "centre": "neutral", "energy_released_eV": {"HSE06": 0.01, "DD-r²SCAN": 0.47, "HISS": 0.3}, "barrier_rests_on_an_extended_curve_in": "HSE06, DD-r²SCAN and HISS", "barrier_on_the_curves_eV": {"DD-r²SCAN": 0.04}, "Marcus's_barrier_eV": {"HSE06": 0.14, "DD-r²SCAN": 0.04, "HISS": 0.14}, "absorbed_light_that_frees_the_carrier_eV": {"HSE06": 0.66, "DD-r²SCAN": 1.38, "HISS": 1.45}, "direct_multiphonon_cross_section_at_300_K_cm²": {"HSE06": 1.5e-16, "DD-r²SCAN": 1e-14, "HISS": 3.7e-16}, "its_range_among_the_hybrids_in_decades": 1.8, "in_HSE06": {"coupling_eV_per_u½Å": 0.042, "coupling_taken_at": "N_O–Zn_Ga(+1)", "Sommerfeld_factor_at_300_K": 1.0, "coefficient_at_300_K_cm³_per_s": 1.2e-09, "cross_section_cm²": {"150 K": 1.8e-17, "450 K": 3.7e-16}, "its_activation_energy_near_300_K_eV": 0.07}}, "agreement_between_methods": {"the_level_lies": {"in the gap's lower half": "HSE06, DD-r²SCAN and HISS"}, "the_lower_barrier_on_the_curves_is": {"the hole's": "HSE06, DD-r²SCAN and HISS"}, "the_electron's_capture_is": {"inverted": "HSE06, DD-r²SCAN and HISS"}, "the_hole's_capture_is": {"not inverted": "HSE06, DD-r²SCAN and HISS"}, "range_of_λ_among_the_hybrids_as_percent_of_its_mean": 60}, "atoms_in_HSE06": {"orbital_that_takes_the_carrier": "By Löwdin's projections at x = 0.5 and one k-point, which can make like atoms differ, it has 24% on O6 (mostly p), 8% on O10 (mostly p), 8% on O7 (mostly p), 7% on Zn4 (mostly d) and 7% on O9 (mostly p), and 53% on the half of the atoms that is furthest from the defect.", "bonds_and_near_distances_that_change_most_Å_from_+1_to_0": ["O10–Zn4 2.135 → 2.321", "Ga2–O9 2.230 → 2.142", "O6–In1 2.233 → 2.153", "O6–In3 2.228 → 2.152", "In2–O6 2.241 → 2.167", "Ga3–O8 2.210 → 2.150"], "columns": "atom | place at x = 0, in Å from the defect's middle | move to x = 1, in Å | moments at x = 0 and 1, in μB | Bader charges likewise", "nearest_atoms": ["N1 | 0.01 0.01 -1.29 | -0.01 0.00 -0.01 | 1.33 1.33 | -0.81 -0.82", "Zn1 | -0.01 -0.01 1.29 | -0.01 0.00 -0.02 | 0.02 0.03 | 1.34 1.33", "Ga1 | 1.70 0.99 -1.32 | 0.00 0.00 0.00 | 0.04 0.04 | 1.95 1.95", "O1 | 0.01 -0.03 3.25 | -0.04 0.02 -0.04 | -0.04 0.00 | -1.29 -1.32", "O2 | 1.61 0.94 0.71 | 0.00 0.00 -0.01 | 0.03 0.04 | -1.31 -1.31", "O3 | 0.02 -1.93 0.79 | 0.00 0.00 -0.02 | 0.07 0.07 | -1.29 -1.29", "O4 | -1.66 0.98 0.79 | -0.01 0.01 -0.02 | 0.06 0.07 | -1.29 -1.30", "Zn2 | -1.80 0.94 -1.38 | -0.01 0.01 0.00 | 0.09 0.09 | 1.36 1.35", "Zn3 | -0.09 -2.03 -1.38 | 0.00 0.00 0.00 | 0.09 0.09 | 1.36 1.36", "O5 | 1.65 0.96 -3.30 | 0.00 0.00 0.00 | 0.02 0.02 | -1.32 -1.32", "In1 | -0.05 -1.93 4.24 | 0.03 0.02 0.00 | 0.00 0.00 | 1.98 1.98", "In2 | 1.64 1.00 4.25 | 0.00 -0.05 -0.01 | 0.00 0.00 | 1.98 1.98", "O6 | 1.65 -0.97 5.32 | 0.00 -0.01 -0.09 | -0.36 0.00 | -1.10 -1.31", "In3 | 3.32 -1.92 4.18 | -0.03 0.02 0.00 | 0.00 0.00 | 1.98 1.98", "Zn4 | 1.65 -0.95 7.29 | 0.00 0.00 -0.09 | -0.10 0.00 | 1.42 1.35", "O7 | -0.06 -1.93 7.43 | -0.02 -0.01 0.02 | -0.08 0.00 | -1.30 -1.34", "O8 | 1.70 0.99 7.53 | 0.00 0.00 0.04 | -0.05 0.00 | -1.31 -1.34", "Ga2 | 3.35 -1.89 9.75 | -0.01 0.01 -0.03 | 0.00 0.00 | 1.98 1.99", "O9 | 3.35 -1.86 7.52 | 0.01 0.00 0.06 | -0.09 0.00 | -1.28 -1.34", "Ga3 | 1.68 1.00 9.74 | 0.00 -0.02 -0.02 | 0.00 0.00 | 1.99 1.99", "O10 | 1.72 -0.91 9.43 | 0.00 0.00 0.09 | -0.08 0.00 | -1.29 -1.34"]}, "curves_in_HSE06": {"columns": "x | Q in u½Å | the cell's energy in eV above its own minimum, of N_O–Zn_Ga(+1) | of N_O–Zn_Ga(0). Brackets mark a point that the curve leaves out, as one charge's electrons are changing their state there or before it, and a dash one that wasn't obtained.", "points": ["-2.51 | -4.29 | 2.655 | (4.097)", "-1.94 | -3.32 | 1.438 | (2.921)", "-1.35 | -2.31 | 0.631 | (2.122)", "-0.77 | -1.31 | 0.185 | 1.199", "0.00 | 0.00 | 0.000 | 0.382", "0.25 | 0.43 | 0.015 | 0.215", "0.50 | 0.86 | 0.055 | 0.096", "0.75 | 1.28 | (0.096) | 0.024", "1.00 | 1.71 | (0.109) | 0.000", "1.61 | 2.75 | (0.236) | 0.142", "2.24 | 3.84 | (0.662) | 0.606", "2.88 | 4.92 | (1.418) | 1.408", "3.53 | 6.04 | – | 2.611"]}, "host_crystal": {"primitive_cell_Å": ["6.6346 0.0248 0.0275", "-1.6479 2.8543 0.0000", "1.6985 0.9806 8.6074"], "supercell_matrix": [[-2, -3, 1], [0, 3, -1], [-1, -3, -1]], "nearest_image_Å": 13.2, "means_over_directions_in_r²SCAN": {"optical_permittivity": 4.05, "static_permittivity": 11.9, "mean_longitudinal_optical_phonon_meV": 70}, "masses_of_one_band_and_valley_in_HSE06": {"electron": {"density_of_states": 0.25, "harmonic_mean": 0.25}, "hole": {"density_of_states": 2.1, "harmonic_mean": 1.7}}}, "notes_on_the_results": {"notes_with_values_in_HSE06_unless_they_name_another_method": ["This N_O–Zn_Ga(+1) lies 1.83 eV above the lowest that was found at that charge, and so is metastable. The level between the two charges' lowest states is at 1.85 eV from the valence band's edge.", "N_O–Zn_Ga(+1) is never the lowest charge (a negative U), by at least 0.06 eV: +2 and -1 are equal at 1.57 eV from the valence band's edge, though their lowest states and its own aren't all on one kind of site.", "N_O–Zn_Ga(+1) has opposed moments, and may be a broken-symmetry stand-in for its true spin state.", "N_O–Zn_Ga(0) is never the lowest charge (a negative U), by at least 0.34 eV: +2 and -1 are equal at 1.57 eV from the valence band's edge, though their lowest states and its own aren't all on one kind of site.", "In HSE06 N_O–Zn_Ga(0) changes its electronic state on the way to the conduction band, probably as its remaining hole hops to the carrier's atom. Its curve is extended from before that change.", "In r²SCAN a carrier spread over the cell on relaxing, so there are no values.", "The carrier lies on a few of the host's atoms, with much of it far from the defect. So this is probably the host's own polaron, held at most by the defect's charge and strain."]}, "run_times": ["HSE06 relaxation and search for lower electronic states in our DFT code, 4 runs (168 atoms): 28 to 72 s each on one H100.", "HSE06 in our DFT code: both charges' relaxations, the points of both curves, and the searches for lower electronic states (168 atoms): 301 s on one H100.", "HSE06 relaxation of the perfect supercell, and band edges in the primitive cell, in our DFT code (168 atoms): 20 s on one H200.", "HSE06 electron–phonon couplings with the band edges in our DFT code (168 atoms): 125 s on one H100.", "DD-r²SCAN in our DFT code: both charges' relaxations, the points of both curves, and the searches for lower electronic states (168 atoms): 431 s on one H100.", "DD-r²SCAN relaxation of the perfect supercell, and band edges in the primitive cell, in our DFT code (168 atoms): 27 s on one H200.", "HISS in our DFT code: both charges' relaxations, the points of both curves, and the searches for lower electronic states (168 atoms): 461 s on one H100.", "HISS relaxation of the perfect supercell, and band edges in the primitive cell, in our DFT code (168 atoms): 41 s on one H200.", "r²SCAN in our DFT code: both charges' relaxations, the points of both curves, and the searches for lower electronic states (168 atoms): 1,588 s on 32 vCPUs (AMD EPYC 9755).", "r²SCAN relaxation of the perfect supercell, and band edges in the primitive cell, in our DFT code (168 atoms): 18 s on 32 vCPUs (AMD EPYC)."]}